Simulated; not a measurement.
{"formula": "Ba2TeF2", "space_group": "I4/mmm", "property": "Seebeck coefficient against doping and temperature", "of": {"carriers": "electrons"}, "method": {"name": "Boltzmann equation at a constant relaxation time, on r²SCAN's bands with spin–orbit coupling and without rVV10", "program": "The DFT code and BoltzTraP2 26.3.1", "known_error": "In our only tests with gaps over 1 eV in r²SCAN, on three oxides and TiCoSb, whose gaps reach 2.2 eV, it fell short of all 14 measured coefficients, typically by a third."}, "notes": ["BoltzTraP2 interpolated the bands from 292 k-points that symmetry leaves distinct, and misses further points near the edges by about 1 meV.", "Each mass is that of one parabolic band with as many electrons and the same conductivity or Seebeck coefficient.", "The values without an axis are for grains of all orientations side by side.", "While one sign of carrier conducts, the coefficient depends on how the relaxation time changes with energy, and not on its length. The second set of values has scattering in proportion to the density of states, which in doped crystals missed measurements by more, nearly always falling short, and sometimes had the wrong sign.", "Doping only moves the Fermi level in the static crystal's bands, which is crude at 10²¹ per cm³. Phonon drag and polarons are left out, and whether the crystal can be so doped or so heated isn't calculated.", "The remaining notes are on the crystal's structure and ground state.", "The gap in r²SCAN+rVV10 is typically 20 to 30% too narrow, by our tests.", "With spin–orbit coupling a gap in r²SCAN+rVV10 is usually too narrow, so it needn't be nearer the real one than the gap without."], "values": {"net_doping_per_cm3": [1e+18, 1e+19, 1e+20, 1e+21], "seebeck_coefficient_microvolt_per_K": {"300 K": [-453, -260, -100, -33], "600 K": [-550, -354, -172, -63], "900 K": [-611, -414, -226, -93]}, "seebeck_coefficient_with_scattering_by_density_of_states_microvolt_per_K": {"300 K": [-397, -208, -64, -11], "600 K": [-492, -296, -121, -22], "900 K": [-547, -350, -164, -33]}, "seebeck_coefficient_by_axis_microvolt_per_K": {"a": {"300 K": [-451, -257, -98, -35], "600 K": [-548, -351, -170, -67], "900 K": [-610, -413, -225, -98]}, "c": {"300 K": [-457, -264, -103, -30], "600 K": [-554, -358, -175, -59], "900 K": [-613, -416, -227, -87]}}, "conductivity_over_relaxation_time_1e18_per_ohm_m_s": {"300 K": [0.037, 0.37, 3.5, 29], "600 K": [0.035, 0.35, 3.4, 29], "900 K": [0.033, 0.33, 3.2, 28]}, "conductivity_over_relaxation_time_by_axis_1e18_per_ohm_m_s": {"a": {"300 K": [0.033, 0.33, 3.0, 25], "600 K": [0.03, 0.3, 2.9, 25], "900 K": [0.029, 0.28, 2.8, 24]}, "c": {"300 K": [0.045, 0.45, 4.4, 38], "600 K": [0.044, 0.44, 4.3, 37], "900 K": [0.042, 0.42, 4.1, 36]}}, "fermi_level_above_the_conduction_band_bottom_eV": {"300 K": [-0.07, -0.01, 0.1, 0.4], "600 K": [-0.2, -0.08, 0.07, 0.39], "900 K": [-0.35, -0.17, 0.03, 0.37]}, "conductivity_mass_in_electron_masses": {"300 K": [0.76, 0.76, 0.81, 0.97], "600 K": [0.81, 0.81, 0.84, 0.97], "900 K": [0.85, 0.85, 0.87, 1.0]}, "seebeck_mass_in_electron_masses": {"300 K": [0.73, 0.74, 0.78, 1.1], "600 K": [0.78, 0.78, 0.81, 1.1], "900 K": [0.83, 0.83, 0.86, 1.1]}, "highest_power_factor_over_relaxation_time_1e10_W_per_m_K2_s": {"300 K": 3.6, "600 K": 12, "900 K": 25}, "doping_at_that_power_factor_per_cm3": {"300 K": 7e+19, "600 K": 1e+21, "900 K": 1e+21}, "seebeck_coefficient_at_that_power_factor_microvolt_per_K": {"300 K": -124, "600 K": -63, "900 K": -93}, "with_a_coefficient_of_at_least_100_microvolt_per_K": {"highest_power_factor_over_relaxation_time_1e10_W_per_m_K2_s": {"600 K": 11, "900 K": 24}, "doping_at_that_power_factor_per_cm3": {"600 K": 3e+20, "900 K": 8e+20}, "seebeck_coefficient_at_that_power_factor_microvolt_per_K": {"600 K": -115, "900 K": -100}}, "gap_of_these_bands_eV": 2.47}, "structure": {"cell": {"a": 4.364, "c": 13.847}, "sites": [["Ba", "4e", 0, 0, 0.3568], ["Te", "2a", 0, 0, 0], ["F", "4d", 0, 0.5, 0.25]], "relaxed_in": "r²SCAN+rVV10", "starting_structure": "a calculated one from the Alexandria database"}, "ground_state": {"method": "r²SCAN+rVV10", "program": "dft", "energy_above_hull_meV_per_atom": 0, "magnetic_order": "none"}, "notes_on_the_results": {"notes": ["The bands have a gap of 2.47 eV, against a gap of 2.72 eV without spin–orbit coupling.", "Within 0.3 eV of their bottom, the conduction bands have minima at the zone-boundary point k = (0, 0, 1) (one valley). Here k is in the reciprocal axes of the conventional cell. Valleys with a barrier of under 15 meV between them count as one.", "The highest power factor is sought among the dopings of 10¹⁷ to 10²¹ per cm³ that give the coefficient the carriers' own sign, and leave the Fermi level within 0.5 eV of the gap. At 600 and 900 K it is still rising at one of those limits. At 600 and 900 K its coefficient is under 100 μV/K in size, so the carriers' own conduction of heat would leave a poor thermoelectric."]}, "run_times": {"this_property": ["r²SCAN single point, 2 runs (5 atoms): 5 s (64 k-points) and 7 s (288 k-points) on 4 vCPUs (AMD EPYC).", "r²SCAN single point with band energies, 4 runs (5 atoms, 64 k-points): from 5 s (bands at 13 k-points) to 7 s (bands at 55 k-points) on 4 vCPUs (AMD EPYC), summing to 22 s.", "r²SCAN+SOC single point with band energies (5 atoms, 64 k-points, bands at 38 k-points): 12 s on 4 vCPUs (AMD EPYC).", "r²SCAN+SOC single point with band energies, 2 runs (5 atoms, 64 k-points): 12 s (bands at 162 k-points) and 14 s (bands at 124 k-points) on 16 vCPUs (AMD EPYC).", "BoltzTraP2, band interpolation and Boltzmann transport (5 atoms, 4 bands, 292 irreducible k-points): 5 s on 4 vCPUs (Intel Xeon).", "BoltzTraP2, band interpolation and search for valleys (5 atoms, 4 bands, 292 irreducible k-points): 3 s on 4 vCPUs (Intel Xeon).", "Together these used 11 vCPU-minutes."]}}